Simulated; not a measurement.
{"formula": "K2Li4UO6", "space_group": "P-3m1", "property": "spin–orbit splittings at the band edges", "method": {"name": "r²SCAN with spin–orbit coupling", "program": "dft", "known_error": "In our tests on 11 semiconductors with no atom heavier than tellurium, r²SCAN's split-off energies were typically 5% under the measured ones (in Carrier and Wei, arXiv:cond-mat/0403409), while its gaps are usually too narrow, and its spin splittings have had only one test against measurement (Sakano et al., arXiv:1205.3005)."}, "notes": ["The bands, and so the gap, were made self-consistent with spin–orbit coupling, with no atom moved.", "The crystal has an inversion, which with time reversal keeps every level twofold, so no band's spins are split.", "The remaining notes are on the crystal's structure and ground state.", "Where empty 5f levels set the gap, that in r²SCAN can be far narrower than a hybrid functional's, and we haven't tested it against measurement.", "With spin–orbit coupling a gap in r²SCAN is usually too narrow, so it needn't be nearer the real one than the gap without."], "caution": "Some of these results are doubtful; see the notes after them.", "values": {"r²SCAN_gap_without_the_coupling_eV": 2.4, "r²SCAN_gap_with_the_coupling_eV": 2.06, "valence_top_at": "M", "conduction_bottom_at": "Γ", "valence_spin_splitting_meV": 0, "valence_spin_splitting_coefficient_α_eV_Å": 0, "conduction_spin_splitting_meV": 0, "conduction_spin_splitting_coefficient_α_eV_Å": 0}, "structure": {"cell": {"a": 6.038, "c": 5.587}, "sites": [["K", "2d", "1/3", "2/3", 0.0387], ["Li", "1a", 0, 0, 0], ["Li", "3f", 0.5, 0, 0.5], ["U", "1b", 0, 0, 0.5], ["O", "6i", 0.1648, 0.8352, 0.7064]], "relaxed_in": "r²SCAN", "starting_structure": "a calculated one from the Materials Project"}, "ground_state": {"method": "r²SCAN", "program": "dft", "energy_above_hull_meV_per_atom": 155, "magnetic_order": "none"}, "notes_on_the_results": {"notes": ["Without the coupling, the valence edge at M has three levels within 537 meV. With it, the second pair of levels there lies 285 meV lower than the first, and the third 941 meV lower. The closest fit to one threefold level has a split-off energy of 645 meV. That doesn't count as a value, since levels so far apart may be unrelated, and fit by chance.", "Without the coupling, the conduction edge isn't a threefold level that lies clear of the other bands, so it gets no split-off energy."]}, "run_times": {"this_property": ["r²SCAN+SOC single point with band energies (13 atoms, 4×4×4 k-mesh, with a search for the band edges over many further k-points): 54 s on 16 vCPUs (AMD EPYC)."]}}